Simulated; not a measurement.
{"conductor": "Al3Sc (L12)", "boundary": "Σ11 (113)[1-10] symmetric tilt boundary", "disorientation_deg": 50.5, "guest": "Mg in place of Sc", "series": ["The resistance that guests add to the Σ11 (113)[1-10] symmetric tilt boundary of Al3Sc (L12)", "The resistance that Mg adds to conductors' grain boundaries"], "method": "Landauer transmission at zero bias between two semi-infinite perfect crystals, from plane-wave PAW DFT in our DFT code, in r²SCAN, PBEsol and LAK (the meta-GGA of Lebeda, Aschebrock and Kümmel), all on one structure. The junction's potential comes from a slab of 156 atoms, with about 15 Å or more of each crystal, k-points that span 38 Å or more, a Gaussian smearing of 0.1 eV and no search for lower electronic states. Each crystal's potential comes from a bulk run of its own. The plane waves fade out smoothly around 330 eV in r²SCAN, 300 eV in PBEsol and 570 eV in LAK. The conductance per area, G, is averaged over the electrons' energies at 300 K, with the atoms at rest, and is summed over 686 inequivalent k-points in r²SCAN, which the program refined. With G₁ and G₂ the perfect crystals' ballistic conductances, the specific resistance is 1/G − (1/G₁ + 1/G₂)/2, a formula that takes the arriving electrons' directions to be randomised. 1 fΩ m² is 10⁻¹⁵ Ω m². Those sizes and methods are of the cell with 1.81 guests per nm². The clean boundary has the same cutoffs, in its own repeat.", "structure_found_by": "The clean boundary is flat, ordered and at 0 K. 1,468 trials on interatomic potentials, ranked by the learned potential PET-MAD, proposed its forms, at the crystal's own composition. r²SCAN relaxed the best in a periodic bicrystal, whose boundaries are about 14 Å apart, and this is the lowest that ended soundly, or the simplest that ties with it. It was then set between two perfect crystals at r²SCAN's lattice, which were held at the offset of that bicrystal's grains, and r²SCAN relaxed the 19 Å between them again, in a slab with about 7 Å or more of each. At 0.9 guests per nm², a learned potential proposed the guest's sites, r²SCAN relaxed 4 of them, and the lowest sound one was taken. Each denser cell starts from that site in a smaller repeat, with no new search, so it needn't be the lowest form at its coverage, and whether it would form wasn't calculated. Every cell was relaxed as a bicrystal with guests at one of its two boundaries, whose grains could part and slide, and then between perfect crystals as the clean one was. The guests are an ordered array, and not a random one. The dilute guest had no moment over 0.1 μB, so no cell has spin.", "tests": "On 15 ordered grain boundaries in 11 conductors, 25 Å of each crystal in the slab changed the resistance by at most 0.5%. Relaxing a region about 10 Å thicker around each of those boundaries changed its resistance by at most 2%. As a second code, SIESTA with TBtrans repeated 200 of our smaller ordered boundaries in PBEsol, on the same structures and by the same formula. Of those, 95 had a guest, and 183 were drawn at random. It gave no result on 2 more. Our DFT code's whole resistance differed from SIESTA's by a median 1.3%, and by at most 20%. In seven null tests, in which the guest was the host's own atom in a shaken supercell, the resistance came within 1.5% of the clean boundary's, and our margin for a real change is twice that. Without the refined run, what the guests add in the main method moved by a median 0.2% of the clean boundary's resistance, and by at most 3%, in 51 cells of 19 cases. A null test at copper's coherent twin was then 3.6% off, so without that run the margin is 7% at a boundary that reflects under a tenth.", "lab_check": "We found no usable measurement of what a known amount of an impurity adds to a boundary's resistance. On elemental metals' clean boundaries this method missed its lab check, as in earlier studies, since real polycrystals resisted up to several times as much.", "the_dilute_site": {"about": "In r²SCAN, PBEsol and RPBE, on r²SCAN's structures, scaled to each method's lattice, at a fixed length and at 0 K. A negative energy favours the boundary over the guest's lowest such site in the bulk. In 20 tests, twice the area moved such an energy by about 0.04 eV on average (3 to 6% of the mean size), and by 0.2 eV at most. The lab check above isn't of these energies.", "sort": "in place of Sc", "distance_from_the_boundary's_plane_A": 1.45, "segregation_energy_eV": {"r²SCAN": -0.67, "PBEsol": -0.66, "RPBE": -0.59}}, "by_coverage": [{"guests_per_nm2": 0.9, "guests'_spacing_along_their_rows_and_between_those_A": [10.0, 11.1], "doubts": ["Some of these results are doubtful; see the notes after them."], "results": {"r²SCAN": {"specific_resistance_fOhm_m2": 1.65, "conductance_per_fOhm_m2": 0.294, "perfect_crystal's_ballistic_conductance_per_fOhm_m2": 0.572, "percent_of_channels_reflected": 48.6, "program's_estimate_of_the_k_sum's_error_in_the_conductance_percent": 0.7}, "PBEsol": {"specific_resistance_fOhm_m2": 1.64, "conductance_per_fOhm_m2": 0.2961, "perfect_crystal's_ballistic_conductance_per_fOhm_m2": 0.575, "percent_of_channels_reflected": 48.5, "program's_estimate_of_the_k_sum's_error_in_the_conductance_percent": 0.7}, "LAK": {"specific_resistance_fOhm_m2": 1.68, "conductance_per_fOhm_m2": 0.291, "perfect_crystal's_ballistic_conductance_per_fOhm_m2": 0.571, "percent_of_channels_reflected": 49.0, "program's_estimate_of_the_k_sum's_error_in_the_conductance_percent": 0.8}}, "clean_boundary's_specific_resistance_fOhm_m2": {"r²SCAN": 1.74, "PBEsol": 1.71, "LAK": 1.78}, "added_resistance_fOhm_m2": {"r²SCAN": -0.08, "PBEsol": -0.08, "LAK": -0.09}, "added_as_percent_of_the_clean": {"r²SCAN": -5, "PBEsol": -4, "LAK": -5}, "agreement": "All 3 methods with a value have it lower the resistance, by 4% to 5%.", "in_r²SCAN": {"guest's_neighbours_within_1.25_times_its_shortest_bonds_A": {"Al": [2.82, 2.82, 2.86, 2.86, 2.86, 2.87, 2.87, 2.99, 2.99, 3.09], "Sc": [2.87]}, "widening_over_the_clean_boundary_A": -0.02, "grains'_slide_from_the_start_A": 0.0, "largest_change_in_a_distance_under_3.5_A_from_the_start_A": 0.01, "guest's_Bader_charge_e": 1.5}, "notes_on_the_results": {"doubts": ["In r²SCAN and PBEsol and LAK this cell or the clean one lacks the second, refined self-consistent run, so their difference is less sure."]}}, {"guests_per_nm2": 1.81, "guests'_spacing_along_their_rows_and_between_those_A": [5.8, 9.6], "doubts": ["Some of these results are doubtful; see the notes after them."], "results": {"r²SCAN": {"specific_resistance_fOhm_m2": 1.58, "conductance_per_fOhm_m2": 0.3003, "perfect_crystal's_ballistic_conductance_per_fOhm_m2": 0.572, "percent_of_channels_reflected": 47.5, "program's_estimate_of_the_k_sum's_error_in_the_conductance_percent": 0.7}, "PBEsol": {"specific_resistance_fOhm_m2": 1.58, "conductance_per_fOhm_m2": 0.3014, "perfect_crystal's_ballistic_conductance_per_fOhm_m2": 0.575, "percent_of_channels_reflected": 47.6, "program's_estimate_of_the_k_sum's_error_in_the_conductance_percent": 0.7}, "LAK": {"specific_resistance_fOhm_m2": 1.61, "conductance_per_fOhm_m2": 0.2977, "perfect_crystal's_ballistic_conductance_per_fOhm_m2": 0.57, "percent_of_channels_reflected": 47.8, "program's_estimate_of_the_k_sum's_error_in_the_conductance_percent": 0.7}}, "clean_boundary's_specific_resistance_fOhm_m2": {"r²SCAN": 1.74, "PBEsol": 1.71, "LAK": 1.78}, "added_resistance_fOhm_m2": {"r²SCAN": -0.15, "PBEsol": -0.13, "LAK": -0.17}, "added_as_percent_of_the_clean": {"r²SCAN": -9, "PBEsol": -8, "LAK": -10}, "agreement": "All 3 methods with a value have it lower the resistance, by 8% to 10%.", "in_r²SCAN": {"guest's_neighbours_within_1.25_times_its_shortest_bonds_A": {"Al": [2.82, 2.82, 2.86, 2.86, 2.86, 2.89, 2.89, 3.0, 3.0, 3.07], "Sc": [2.87]}, "widening_over_the_clean_boundary_A": -0.04, "grains'_slide_from_the_start_A": 0.0, "largest_change_in_a_distance_under_3.5_A_from_the_start_A": 0.04, "guest's_Bader_charge_e": 1.49}, "notes_on_the_results": {"doubts": ["In r²SCAN and PBEsol and LAK this cell or the clean one lacks the second, refined self-consistent run, so their difference is less sure."]}}], "the_boundary": {"about": "In r²SCAN, for the clean boundary in the periodic bicrystal. A bond joins unlike atoms within 3.61 Å. An atom is disturbed if its neighbours lie, as a root mean square, over a tenth of the shortest bond from their places in either grain.", "lattice_constants_A": [4.087, 4.087, 4.087], "energy_J_m2": 0.538, "excess_volume_A3_per_A2": 0.29, "repeat's_area_A2": 55.4, "the_boundary's_plane_is": "a mirror", "disturbed_atoms_per_nm2": 21.7, "net_bonds_missing_per_nm2": 7.2, "shortest_distances_A": {"bicrystal": {"Al–Al": 2.71, "Al–Sc": 2.82, "Sc–Sc": 2.94}, "bulk": {"Al–Al": 2.89, "Al–Sc": 2.89, "Sc–Sc": 4.09}}}, "structure_at_1.81_guests_per_nm2": {"guest's_place_among_the_atoms_between_counted_from_0": 24, "repeat_in_the_plane_A": [[5.7793, 0.0, 0.0], [2.8897, 9.584, 0.0]], "lower_crystal": {"fills_the_heights_below_A": 4.457, "vectors_A": [[5.7793, 0.0, 0.0], [2.8897, 9.584, 0.0], [2.8897, 2.6138, 1.2322]], "atoms_A": [["Sc", 7.224, 8.28, 6.305], ["Al", 5.779, 8.716, 8.77], ["Al", 8.669, 8.716, 8.77], ["Al", 7.224, 10.894, 7.538]]}, "atoms_between_A": [["Al", 2.891, 0.867, 5.071], ["Al", 5.778, 0.867, 5.071], ["Al", 7.224, 5.663, 5.085], ["Sc", 4.335, 5.657, 5.076], ["Al", 5.78, 3.481, 6.317], ["Al", 2.89, 3.481, 6.317], ["Al", 4.335, 8.271, 6.303], ["Sc", 7.224, 8.278, 6.317], ["Sc", 1.445, 1.297, 7.529], ["Al", 5.776, 6.091, 7.544], ["Al", 2.893, 6.091, 7.544], ["Al", 4.335, 1.307, 7.552], ["Al", 2.891, 8.706, 8.771], ["Al", 5.779, 8.706, 8.771], ["Al", 1.445, 3.907, 8.805], ["Sc", 4.335, 3.921, 8.81], ["Sc", 7.224, 6.533, 9.987], ["Al", 5.79, 1.727, 10.004], ["Al", 2.88, 1.727, 10.005], ["Al", 4.335, 6.515, 10.039], ["Sc", 4.335, 9.132, 11.207], ["Al", 7.225, 9.118, 11.271], ["Al", 5.799, 4.372, 11.295], ["Al", 2.871, 4.372, 11.295], ["Mg", 4.334, 2.166, 12.381], ["Al", 2.893, 6.994, 12.471], ["Al", 5.776, 6.995, 12.471], ["Al", 1.445, 2.161, 12.475], ["Al", 4.335, 4.886, 13.811], ["Al", 2.855, -0.007, 13.817], ["Al", 0.035, -0.007, 13.817], ["Sc", 1.445, 4.767, 13.831], ["Al", 2.907, 7.007, 15.173], ["Al", 5.762, 7.007, 15.173], ["Al", 1.445, 2.173, 15.198], ["Sc", 4.335, 2.176, 15.253], ["Al", 2.886, 4.377, 16.35], ["Al", 5.783, 4.377, 16.35], ["Al", 7.224, 9.119, 16.359], ["Sc", 4.335, 9.168, 16.427], ["Al", 4.335, 6.528, 17.611], ["Sc", 7.224, 6.525, 17.63], ["Al", 2.891, 1.732, 17.651], ["Al", 5.778, 1.732, 17.651], ["Sc", 4.335, 3.914, 18.84], ["Al", 1.445, 3.91, 18.845], ["Al", 2.886, 8.703, 18.869], ["Al", 5.783, 8.703, 18.869], ["Al", 5.78, 6.09, 20.093], ["Al", 2.889, 6.09, 20.093], ["Sc", 1.445, 1.3, 20.106], ["Al", 4.335, 1.302, 20.108], ["Al", 5.783, 3.484, 21.329], ["Al", 2.887, 3.484, 21.329], ["Al", 4.335, 8.27, 21.333], ["Sc", 7.224, 8.27, 21.335], ["Al", 2.89, 0.868, 22.568], ["Al", 5.78, 0.868, 22.568], ["Al", 7.224, 5.661, 22.56], ["Sc", 4.335, 5.659, 22.561]], "upper_crystal": {"fills_the_heights_above_A": 23.186, "vectors_A": [[-5.7793, 0.0, 0.0], [-2.8897, -9.584, 0.0], [-2.8897, -2.6138, 1.2322]], "atoms_A": [["Sc", 4.335, 3.923, 18.873], ["Al", 5.779, 3.487, 21.338], ["Al", 2.89, 3.487, 21.338], ["Al", 4.335, 1.309, 20.105]]}}, "run_times": ["r²SCAN relaxation between two leads, in our DFT code (108 atoms): 16 s on one H200.", "r²SCAN relaxation of a bicrystal and its third vector, in our DFT code, 4 runs (88 to 176 atoms): 26 to 94 s each on 32 vCPUs (AMD EPYC, AMD EPYC 9755, Intel Xeon).", "r²SCAN relaxation between two leads, in our DFT code, 2 runs (108 to 216 atoms): 16 to 21 s each on one H100.", "r²SCAN transmission in our DFT code, 2 runs (156 to 312 atoms): 109 to 328 s each on one H100.", "PBEsol transmission in our DFT code, 2 runs (156 to 312 atoms): 87 to 294 s each on one H100.", "LAK transmission in our DFT code, 2 runs (156 to 312 atoms): 158 to 583 s each on one H100.", "r²SCAN transmission in our DFT code (156 atoms): 894 s on 32 vCPUs (Intel Xeon).", "PBEsol transmission in our DFT code (156 atoms): 1,244 s on 32 vCPUs (Intel Xeon).", "LAK transmission in our DFT code (156 atoms): 2,196 s on 32 vCPUs (AMD EPYC 9755)."]}